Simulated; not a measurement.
{"defect": "one of the stack's own Si–Si bonds", "passivant": "N", "place": "1.6 Å into the Si₀.₇₅Ge₀.₂₅ from interface 1, strained Si₀.₇₅Ge₀.₂₅(001) under SiO₂", "stack": "SiO₂ on strained Si₀.₇₅Ge₀.₂₅(001)", "series": ["the passivants of one bond (at Si89–Si104, one of the stack's own Si–Si bonds) in a stack of SiO₂ on strained Si₀.₇₅Ge₀.₂₅(001), by the passivant"], "model": "The clean cell has 208 atoms and is 10.9 × 10.9 Å in the plane. It repeats 18 Å of Si₀.₇₅Ge₀.₂₅ and 12 Å of amorphous SiO₂, with no vacuum. In the plane the Si₀.₇₅Ge₀.₂₅ has r²SCAN's lattice constant of Si (a = 5.444 Å). The alloy is ordered, but its atoms that bond to the film's anions are all Si, and so are those that bear H. Its band edges are those of a 16-atom cell of another order, which in r²SCAN lay within 0.06 eV (about 10% of the gap) of the mean of six random 64-atom ones. The film is one small, fully bonded network of about 2.2 g/cm³, which stands in for the glass. The channel's atoms with one, two and three bonds to O number 2, 5 and 2 at interface 1, and 2, 5 and 0 at interface 2. The cell has the bonds of a model of SiO₂ on Si(001). That is one of 48 networks that were annealed by switching bonds under a model of springs, with six H atoms on chosen sorts of site. The learned potential PET-MAD relaxed the lowest, and r²SCAN chose among eight for a low energy, a clean gap, a small field in the channel and a usual density. The cell was aged until 47 anneals and pushes with PET-MAD proposed nothing that r²SCAN put 0.01 eV lower. r²SCAN then relaxed its atoms and its period. A real interface has many local structures, and this is only one. The disorder of so small a cell leaves a built-in field of about 0.5 V/nm in the film, in HSE06, which shifts its levels with depth. The alloy's order has two planes of pure Si and two of half Ge in turn, which a trend with depth will follow. The three planes beside interface 2 have no Ge.", "method": "Plane-wave PAW DFT in our DFT code, with waves that fade out about a cutoff of 510 eV and end at 561, the one k-point (¼, ¼, ¼) and 0.01 eV of Gaussian smearing. The meta-GGA r²SCAN and the screened hybrid HSE06 each relaxed all the atoms, at a fixed lattice. The learned potential PET-MAD, which knows no charge, relaxed 44 starts of the bare defect and 104 with the passivant, and proposed their forms. Rough neutral single points, and then the relaxed states' orbitals, suggested which charges could be stable with the Fermi level between about -1.6 and 2.5 eV on HSE06's scale below. No charge past ±4 was tried, nor past ±2 in a cell that differs from the clean one only by an O atom or an added H. r²SCAN relaxed the likeliest forms, and any that were built by rule, with the charge +2, +1 or 0 when bare and +1, 0 or −1 with the passivant. In each charge that the bare defect or the passivated one held, it also relaxed any new form among the lowest two that another learned potential found from those forms and 32 or more distortions. For the bare and the passivated defect that search had two rounds, whose starts and forms are counted together, repeats included. The second had more and other distortions, and handed up to twice as many forms to r²SCAN. HSE06 relaxed the lowest of them, and further starts. Each charge's lowest state was then solved again with a free spin and a search for lower electronic states. A charge counts only if it stays at the defect, and its periodic images are removed by this study's own solution of Komsa and Pasquarello's model for layered dielectrics. The single points are only of the charges that HSE06 holds. So small a cell can't show a shallow level. A layer's band edges are calculated apart, in the same functional on a k-mesh, and lined up by the potential at its inner atoms. They are the bulk material's, and lack a thin layer's confinement, though a monolayer's are those of the lone sheet. A crystal's have r²SCAN's shift from spin–orbit coupling, which nothing else has, and a glass's lie in the tails of its bands. No energy has vibrations or temperature.", "known_errors": "Against 10 measured activation energies of H₂'s reaction with dangling bonds and of the H's loss, with zero-point terms, HSE06 was 0.35 eV off on average (16% of their size). That missed our marks, but beat predicting no change between like cases. The others' mean misses were: HISS 0.36 eV (17%), r²SCAN 0.39 eV (18%). At the Si and Ge of a channel, its barriers counted from H₂ in the gas were on average 0.33 eV too low (21%), and its energies to free an H atom 0.48 eV too high (18%). Some of the measured barriers count from H₂ dissolved in the oxide, which could move that first error by 0.1 eV (6%) either way. Those are all in Si, SiGe, SiC or SiO₂, and no other material's, passivant's or step's energy was checked. r²SCAN's anharmonic X–H stretches were on average 2.6% from 12 measured ones, some of them on free surfaces. That failed our check, as it did no better between like cases than predicting no change. Against 10 measured levels of dangling bonds at Si and SiC under SiO₂, HSE06 was 0.58 eV off on average (28% of the gap). That failed our check, as it did no better between like cases than predicting no change. On Si its +1/0 levels were on average 0.31 eV too low (28%), and its 0/−1 levels 0.13 eV too high (12%). On SiC those of a C adatom over a second-layer C, which may not be the measured centre, were 2.01 eV too high (62%). Against 46 measured levels of main-group defects in bulk crystals, placed in the middle of such stacks' channels, HSE06 gave a value for 43, and was 0.13 eV off on average (7% of the gap). That missed our marks, but beat predicting no change between like cases. Against 24 measured levels of transition metals placed likewise, HSE06 was 0.18 eV off on average (13% of the gap). That passed our check. Against 9 measured levels in insulators, which are less surely assigned, HSE06 gave a value for 7, and was 0.54 eV off on average (8% of the insulator's calculated gap), mostly too low. That missed our marks, but beat predicting no change between like cases. Against 36 measured valence offsets at insulators, HSE06 was 0.73 eV off on average (36% of their size), mostly too low. That missed our marks, but beat predicting no change between like cases. HSE06's isotropic hyperfine couplings were a median of 22% from 9 measured ones. That missed our marks, but beat predicting no change between like cases. A 4×4 k-mesh moved r²SCAN's formation energies of seven defects by up to 0.03 eV (about 1%) in a stack on Si that is 12 Å wide, and a Si vacancy's by 0.18 eV (about 5%) in one of 11 Å. The search for forms had one round unless the method says two, and it can miss a lower one, above all in a glass. After one round, a harder search put some charge over 0.1 eV lower in r²SCAN in 18 of 70 random defects, by 0.55 eV on average (19% of those formation energies) and up to 1.3. After two, a third round did so in 8 of 50 others, by 0.47 eV on average (23% of those formation energies) and up to 1.0. A state with fewer than two unpaired electrons had our DFT code's light search for lower electronic states, and its standard one lowered none of 180 such states. In 139 defects, VASP's r²SCAN levels on the same structures differed by 0.02 eV on average (0.8% of the first layer's HSE06 gap). In 73 cases drawn at random, a wider search from another seed found a passivated form over 0.1 eV lower in r²SCAN for 21, by up to 3.44 eV (74% of its binding energy). In 69 cases, VASP's r²SCAN binding energy on the same structures differed by 0.03 eV on average (0.5%).", "notes": ["In HSE06's charge +1 the named bond is still whole, and another has broken.", "At a level outside the gap of Si₀.₇₅Ge₀.₂₅, one of the two charges would in time give its carrier to those bands. It stays at the defect here, since this thin cell's gap is wider or its own atoms hold it.", "With the passivant: In HSE06's charge 0 and −1 the defect's rebonding has left Ge95 short of a bond, about 5 Å away and 2.3 Å into the Si₀.₇₅Ge₀.₂₅ from interface 1, strained Si₀.₇₅Ge₀.₂₅(001) under SiO₂. In charge 0 an unpaired electron is centred there. A carrier on such an atom counts as staying at the defect, but the place given and the model of the images don't follow it there. "], "conventions": "Edges, levels and orbitals count from each functional's own valence edge of Si₀.₇₅Ge₀.₂₅, where that layer comes nearest to the bare defect. A built-in field makes that edge vary with depth, which moves any energy that changes the charge. A binding energy is what it takes to remove the passivant, and a reaction energy is negative where passivation gives energy off. An energy at an edge or at mid-gap has the Fermi level there in Si₀.₇₅Ge₀.₂₅, and each defect in its lowest held charge. Atoms keep their numbers in the clean stack, added ones follow those, and z runs across the layers. Each near atom is at its periodic image nearest the defect, so a bond may cross the cell's edge. An IAO charge is an atom's charge in our DFT code's intrinsic atomic orbitals.", "band_edges_eV": {"HSE06": {"Si₀.₇₅Ge₀.₂₅": {"valence": 0.0, "conduction": 0.91}, "amorphous SiO₂": {"valence": -3.74, "conduction": 3.73}}, "HISS": {"Si₀.₇₅Ge₀.₂₅": {"valence": 0.0, "conduction": 1.17}, "amorphous SiO₂": {"valence": -4.26, "conduction": 4.28}}, "TASK": {"Si₀.₇₅Ge₀.₂₅": {"valence": 0.0, "conduction": 0.84}, "amorphous SiO₂": {"valence": -3.56, "conduction": 4.93}}, "r²SCAN": {"Si₀.₇₅Ge₀.₂₅": {"valence": 0.0, "conduction": 0.57}, "amorphous SiO₂": {"valence": -3.14, "conduction": 3.22}}, "G₀W₀ from HSE06, in the bulk crystal, on HSE06's scale, with no like correction to the defect's levels": {"known_error": "G₀W₀'s edges aren't shown to be better than the hybrids'. It has no vertex terms or vibrations, its gap of Si is 1.41 eV, or 26% over the 1.12 measured at room temperature, and a start from r²SCAN made seven crystals' gaps 6 to 15% narrower.", "Si₀.₇₅Ge₀.₂₅": {"valence": -0.55, "conduction": 0.63}}}, "binding_energy_eV": {"against a free N atom": {"with both in charge +1": {"HSE06": 7.96, "HISS": 8.11, "r²SCAN": 7.92}, "with both in charge 0": {"HSE06": 5.85, "HISS": 5.83, "r²SCAN": 5.98}, "at the valence edge": {"HSE06": 6.83, "HISS": 7.09, "r²SCAN": 6.6}, "at mid-gap": {"HSE06": 6.38, "HISS": 6.5, "r²SCAN": 6.32}, "at the conduction edge": {"HSE06": 6.31, "HISS": 6.32, "r²SCAN": 6.29}}}, "reaction_energy_at_mid-gap_eV": {"exchanging atoms with N₂ molecules": {"HSE06": -1.47, "HISS": -1.82, "r²SCAN": -1.53}, "from NH₃, giving off 3/2 H₂": {"HSE06": -0.36, "HISS": -0.59, "r²SCAN": -0.54}}, "effect on the gap of Si₀.₇₅Ge₀.₂₅": {"bare, it is neutral across the gap; with the passivant, it has a deep level in the gap": ["HSE06", "HISS", "TASK", "r²SCAN"]}, "lowest_held_charges_as_the_Fermi_level_rises_through_that_gap": {"bare": {"HSE06": ["0"], "HISS": ["0"], "TASK": ["0"], "r²SCAN": ["0"]}, "passivated": {"HSE06": ["+1", "−1"], "HISS": ["+1", "−1"], "TASK": ["+1", "−1"], "r²SCAN": ["+1", "−1"]}}, "charge_transition_levels_eV": {"bare": {"+2/+1, which are never the lowest together in HSE06": {"HSE06": -0.3, "HISS": -0.19, "TASK": -0.76, "r²SCAN": -0.55}, "+2/0": {"HSE06": -0.71, "HISS": -0.61, "TASK": -1.23, "r²SCAN": -0.93}, "+1/0, which are never the lowest together in HSE06": {"HSE06": -1.12, "HISS": -1.02, "TASK": -1.71, "r²SCAN": -1.32}}, "passivated": {"+1/0, which are never the lowest together in HSE06": {"HSE06": 0.98, "HISS": 1.26, "TASK": 0.57, "r²SCAN": 0.63}, "+1/−1": {"HSE06": 0.72, "HISS": 0.97, "TASK": 0.44, "r²SCAN": 0.44}, "0/−1, which are never the lowest together in HSE06": {"HSE06": 0.46, "HISS": 0.69, "TASK": 0.3, "r²SCAN": 0.26}}}, "agreement_of_the_functionals": {"spread_of_the_binding_energy_at_mid-gap": "0.18 eV, or 3% of HSE06's binding energy", "all_give_the_reaction_with_the_elements_one_sign": true}, "bare_at_mid-gap_in_HSE06": [{"charge": "0", "net_spin_moment_mu_B": 0, "atoms": [{"atom": "Si89", "bonds_angstrom": {"O107": 1.637, "Si83": 2.313, "Si104": 2.333, "Si86": 2.338}, "bond_angles_degrees": [101.9, 103.6, 106.2, 111.6, 112.7, 119.8], "iao_charge": 0.47, "iao_charge_in_the_clean_stack": 0.47}, {"atom": "Si104", "bonds_angstrom": {"O196": 1.64, "O144": 1.649, "Si96": 2.308, "Si89": 2.333}, "bond_angles_degrees": [104.4, 107.1, 107.2, 108.5, 109.8, 119.6], "iao_charge": 1.03, "iao_charge_in_the_clean_stack": 1.03}], "distances_across_the_defect_angstrom": {"Si89–Si104": 2.33}, "largest_move_of_a_host_atom_angstrom": {"within 5 Å": 0.0, "beyond": 0.01}, "included_correction_for_periodic_images_eV": 0.0}], "passivated_in_HSE06": [{"charge": "+1", "net_spin_moment_mu_B": 0, "atoms": [{"atom": "N209", "bonds_angstrom": {"Si104": 1.68, "Si89": 1.746, "Si96": 1.752}, "bond_angles_degrees": [95.8, 123.0, 139.6], "iao_charge": -1.1}, {"atom": "Si89", "bonds_angstrom": {"N209": 1.746, "O107": 1.798, "Si83": 2.3, "Si86": 2.317}, "bond_angles_degrees": [84.0, 105.3, 113.2, 113.3, 117.3, 119.2], "iao_charge": 0.84, "iao_charge_in_the_clean_stack": 0.47}, {"atom": "Si104", "bonds_angstrom": {"O196": 1.591, "O144": 1.598, "N209": 1.68, "O107": 1.747}, "bond_angles_degrees": [87.6, 107.1, 113.5, 113.9, 115.9, 116.1], "iao_charge": 1.73, "iao_charge_in_the_clean_stack": 1.03}, {"atom": "Si96", "bonds_angstrom": {"N209": 1.752, "Si88": 2.34, "Si87": 2.342, "Ge103": 2.456}, "bond_angles_degrees": [100.5, 101.4, 106.5, 115.1, 115.5, 116.8], "iao_charge": 0.46, "iao_charge_in_the_clean_stack": -0.08}], "distances_across_the_defect_angstrom": {"Si89–Si104": 2.54}, "new_bonds_angstrom": {"Si89–N209": 1.75, "Si96–N209": 1.75, "Si104–O107": 1.75, "Si104–N209": 1.68}, "broken_bonds_angstrom": {"Si96–Si104": 3.02}, "largest_move_of_a_host_atom_angstrom": {"within 5 Å": 1.47, "beyond": 0.44}, "included_correction_for_periodic_images_eV": 0.06, "near_atoms_angstrom": {"N209": [-0.16, -0.4, -0.42], "Si104": [-0.12, 0.32, 1.1], "Si89": [0.97, 0.71, -1.16], "O107": [1.18, 1.32, 0.51], "Si96": [-1.34, -1.6, -0.88], "O144": [-1.34, 1.29, 1.44], "O196": [0.24, -0.69, 2.27], "Si86": [-0.06, 2.44, -2.32], "Si101": [-2.44, 2.3, 0.69], "Si83": [2.73, -0.34, -2.2], "Si97": [1.75, 2.9, 0.99], "Si87": [-2.81, -0.29, -2.15], "Si131": [0.96, -2.09, 2.78], "Si88": [-0.03, -3.09, -2.12], "Ge103": [-2.66, -2.55, 0.96], "Si78": [-1.44, 1.02, -3.56], "Si94": [-1.35, 3.71, -0.83], "Si75": [1.3, -1.69, -3.5], "O191": [-0.08, -3.33, 2.72], "O174": [-3.74, 0.09, 2.96], "Si105": [-4.3, -1.22, 2.13]}}, {"charge": "0", "net_spin_moment_mu_B": 1, "atoms": [{"atom": "N209", "bonds_angstrom": {"Si104": 1.724, "Si89": 1.737, "Si96": 1.76}, "bond_angles_degrees": [100.0, 122.1, 136.2], "iao_charge": -1.1}, {"atom": "Si89", "bonds_angstrom": {"O107": 1.624, "N209": 1.737, "Si83": 2.327, "Si86": 2.337}, "bond_angles_degrees": [103.8, 107.7, 110.1, 110.8, 111.9, 112.2], "iao_charge": 0.96, "iao_charge_in_the_clean_stack": 0.47}, {"atom": "Si104", "bonds_angstrom": {"O196": 1.626, "O144": 1.633, "N209": 1.724, "Ge103": 2.436}, "bond_angles_degrees": [98.2, 105.5, 108.9, 109.9, 114.0, 119.0], "iao_charge": 1.39, "iao_charge_in_the_clean_stack": 1.03}, {"atom": "Ge95", "bonds_angstrom": {"Si98": 2.359, "Si84": 2.38, "Si85": 2.412}, "bond_angles_degrees": [96.8, 108.3, 108.4], "iao_charge": -0.24, "iao_charge_in_the_clean_stack": -0.18}, {"atom": "Ge103", "bonds_angstrom": {"Si105": 2.372, "Si104": 2.436, "Si125": 2.436, "Si96": 2.491}, "bond_angles_degrees": [65.6, 102.0, 103.4, 104.9, 127.3, 127.6], "iao_charge": -0.42, "iao_charge_in_the_clean_stack": -0.24}, {"atom": "Si96", "bonds_angstrom": {"N209": 1.76, "Si88": 2.329, "Si87": 2.338, "Ge103": 2.491}, "bond_angles_degrees": [95.2, 102.8, 105.7, 106.5, 118.4, 123.5], "iao_charge": 0.49, "iao_charge_in_the_clean_stack": -0.08}], "distances_across_the_defect_angstrom": {"Si89–Si104": 3.03}, "new_bonds_angstrom": {"Si89–N209": 1.74, "Si96–N209": 1.76, "Ge103–Si104": 2.44, "Si104–N209": 1.72}, "broken_bonds_angstrom": {"Si89–Si104": 3.03, "Ge95–Ge103": 3.18, "Si96–Si104": 2.67}, "largest_move_of_a_host_atom_angstrom": {"within 5 Å": 1.03, "beyond": 0.4}, "hirshfeld_spins": {"Ge95": 0.34, "Si104": 0.09, "Si96": 0.07, "Ge103": 0.06}, "hyperfine_couplings_MHz": [{"atom": "Si104", "isotope": "Si-29", "isotropic": -198.9, "principal_values": [-220.2, -188.4, -188.1]}, {"atom": "Ge95", "isotope": "Ge-73", "isotropic": -167.8, "principal_values": [-204.7, -149.8, -148.8]}, {"atom": "Si96", "isotope": "Si-29", "isotropic": -116.9, "principal_values": [-134.2, -108.8, -107.7]}, {"atom": "Si85", "isotope": "Si-29", "isotropic": -16.5, "principal_values": [-24.7, -13.2, -11.6]}], "localised_orbitals": [{"eV": 0.66, "spin": "down", "filling": 0.0, "share_on_the_near_atoms": 0.27, "largest_shares": {"Ge95": 0.28, "Si104": 0.07, "Si96": 0.06, "Ge103": 0.06}}], "included_correction_for_periodic_images_eV": 0.0}, {"charge": "−1", "net_spin_moment_mu_B": 0, "atoms": [{"atom": "N209", "bonds_angstrom": {"Si89": 1.729, "Si104": 1.734, "Si96": 1.774}, "bond_angles_degrees": [101.2, 120.6, 136.9], "iao_charge": -1.1}, {"atom": "Si89", "bonds_angstrom": {"O107": 1.624, "N209": 1.729, "Si83": 2.328, "Si86": 2.337}, "bond_angles_degrees": [104.3, 107.5, 109.6, 110.6, 111.7, 112.8], "iao_charge": 0.96, "iao_charge_in_the_clean_stack": 0.47}, {"atom": "Si104", "bonds_angstrom": {"O196": 1.639, "O144": 1.642, "N209": 1.734, "Ge103": 2.36}, "bond_angles_degrees": [96.6, 107.3, 108.0, 108.7, 115.3, 118.8], "iao_charge": 1.34, "iao_charge_in_the_clean_stack": 1.03}, {"atom": "Ge95", "bonds_angstrom": {"Si98": 2.363, "Si84": 2.381, "Si85": 2.412}, "bond_angles_degrees": [91.3, 101.3, 103.7], "iao_charge": -0.45, "iao_charge_in_the_clean_stack": -0.18}, {"atom": "Ge103", "bonds_angstrom": {"Si105": 2.351, "Si104": 2.36, "Si125": 2.403, "Si96": 2.44}, "bond_angles_degrees": [68.7, 106.7, 106.7, 107.6, 125.9, 126.5], "iao_charge": -0.39, "iao_charge_in_the_clean_stack": -0.24}, {"atom": "Si96", "bonds_angstrom": {"N209": 1.774, "Si88": 2.339, "Si87": 2.345, "Ge103": 2.44}, "bond_angles_degrees": [92.8, 102.1, 105.6, 108.1, 115.4, 127.0], "iao_charge": 0.47, "iao_charge_in_the_clean_stack": -0.08}], "distances_across_the_defect_angstrom": {"Si89–Si104": 3.01}, "new_bonds_angstrom": {"Si89–N209": 1.73, "Si96–N209": 1.77, "Ge103–Si104": 2.36, "Si104–N209": 1.73}, "broken_bonds_angstrom": {"Si89–Si104": 3.01, "Ge95–Ge103": 3.27, "Si96–Si104": 2.71}, "largest_move_of_a_host_atom_angstrom": {"within 5 Å": 0.96, "beyond": 0.34}, "included_correction_for_periodic_images_eV": 0.02}], "higher_forms_with_the_passivant": {"charge +1": {"r²SCAN": [{"eV_higher": 0.75, "net_spin_moment_mu_B": 0, "new_bonds_angstrom": {"Si89–N209": 1.75, "Si96–N209": 1.76, "Ge103–Si104": 2.67, "Si104–N209": 1.69}, "broken_bonds_angstrom": {"Si89–Si104": 3.04}}]}, "charge 0": {"r²SCAN": [{"eV_higher": 0.67, "net_spin_moment_mu_B": 1, "new_bonds_angstrom": {"Si89–N209": 1.75, "Si96–N209": 1.77, "Si104–N209": 1.74}, "broken_bonds_angstrom": {"Si89–Si104": 2.85, "Si96–Si104": 2.97}}, {"eV_higher": 0.88, "net_spin_moment_mu_B": 1, "new_bonds_angstrom": {"Si89–N209": 1.64, "Ge95–Si96": 2.43, "Ge103–Si104": 2.35, "Si104–N209": 1.66}, "broken_bonds_angstrom": {"Si89–Si104": 2.98, "Ge95–Ge103": 3.66, "Si96–Si104": 3.31}}]}, "charge −1": {"r²SCAN": [{"eV_higher": 0.45, "net_spin_moment_mu_B": 0, "new_bonds_angstrom": {"Si89–N209": 1.66, "Ge95–Si96": 2.43, "Ge103–Si104": 2.35, "Si104–N209": 1.65}, "broken_bonds_angstrom": {"Si89–Si104": 2.95, "Ge95–Ge103": 3.66, "Si96–Si104": 3.3}}, {"eV_higher": 0.78, "net_spin_moment_mu_B": 0, "new_bonds_angstrom": {"Si89–N209": 1.74, "Si96–N209": 1.75, "Ge103–Si104": 2.48, "Si104–N209": 1.7}, "broken_bonds_angstrom": {"Si89–Si104": 3.11, "Si96–Ge103": 3.56, "Si96–Si104": 2.89}}, {"eV_higher": 1.17, "net_spin_moment_mu_B": 0, "new_bonds_angstrom": {"Si89–N209": 1.63, "Si104–N209": 1.62}, "broken_bonds_angstrom": {"Si89–Si104": 2.89}}]}}, "run_times": ["r²SCAN relaxation in our DFT code, 16 runs (208 atoms): 37 to 334 s each on 16 vCPUs (AMD EPYC, Intel Xeon).", "search of the defect's forms with the learned potential PET-MAD, 4 runs (208 to 209 atoms): 306 to 334 s each on 16 vCPUs (AMD EPYC, Intel Xeon).", "r²SCAN single point with a search for lower states in our DFT code, 7 runs (208 atoms): 97 to 326 s each on 16 vCPUs (AMD EPYC, Intel Xeon).", "r²SCAN rough single points on the proposed forms in our DFT code, 7 runs (208 to 209 atoms): 49 to 102 s each on 16 vCPUs (AMD EPYC, AMD EPYC 9755, Intel Xeon, Intel Xeon 6975P-C).", "relaxations with a learned potential, and not DFT, 12 runs (208 to 209 atoms): 3 to 13 s each on one shared H100.", "HSE06 relaxation in our DFT code, 2 runs (208 atoms): 221 to 522 s each on 16 vCPUs (AMD EPYC, Intel Xeon).", "HSE06 single point with a search for lower states in our DFT code, 4 runs (208 to 209 atoms): 30 to 34 s each on one H100.", "HSE06 relaxation in our DFT code, 3 runs (208 atoms): 15 to 25 s each on one H200.", "HSE06 single point with a search for lower states in our DFT code, 3 runs (208 atoms): 27 to 33 s each on one H200.", "HISS single point with a search for lower states in our DFT code, 4 runs (208 atoms): 42 to 58 s each on one H200.", "TASK single point with a search for lower states in our DFT code, 4 runs (208 atoms): 90 to 202 s each on 16 vCPUs (AMD EPYC, Intel Xeon).", "r²SCAN relaxation in our DFT code, 17 runs (208 to 209 atoms): 11 to 26 s each on one H100.", "r²SCAN single point with a search for lower states in our DFT code, 3 runs (209 atoms): 10 to 17 s each on one H100.", "HSE06 relaxation in our DFT code, 3 runs (209 atoms): 17 to 23 s each on one H100.", "HISS single point with a search for lower states in our DFT code, 3 runs (209 atoms): 45 to 63 s each on one H100.", "TASK single point with a search for lower states in our DFT code, 3 runs (209 atoms): 11 to 14 s each on one H100."]}